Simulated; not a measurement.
{"formula": "Mn2FeGaO6", "space_group": "P1", "property": "magnetic ground state among collinear orders", "method": {"name": "r²SCAN+U (U = 1.7 eV on Mn and 2.5 eV on Fe)", "program": "dft", "known_error": "On oxides and halides with a U in our tests, it told rightly whether a magnet has a net moment or is an antiferromagnet in 158 of 184, missed measured ordered moments by 0.3 μB on average, and gave an order to 10 of 11 that really have none. Its competing phases and elements may have used one too. Put on one zero, their energies agreed within 0.13 meV per atom in nine of ten, but about one magnetic run in fifty ended in another state."}, "notes": ["The moments are spins alone, and a site's is that within a sphere whose radius is about 0.4 of its atom's shortest bond.", "A label such as Mn1 counts that element's sites, in the structure's order.", "In our tests on oxides, the gap in r²SCAN with a U missed measured ones by 0.5 eV on average, and was about as often too wide as too narrow."], "caution": "Some of these results are doubtful; see the notes after them.", "values": {"magnetic_order": "ferrimagnetic", "kind_of_order_is_decided_in_this_method": true, "net_moment_μB_per_formula_unit": 3.0, "magnetisation_T": 0.34, "site_moments_μB": {"Mn1": 3.39, "Mn2": 3.34, "Fe": -3.9, "O1": -0.09, "O2": -0.06, "O3": -0.14, "O4": -0.08, "O5": -0.13, "O6": -0.07}, "list_of_orders": [{"order": "the ground state's order (spins opposed in all of the Fe–Mn2 pairs at 2.82 Å, all of the Fe–Mn1 pairs at 2.93 Å, all at 2.96 Å, all at 3.05 Å, all of the Fe–Mn2 pairs at 3.36 Å, none of the Mn1–Mn2 pairs at 3.60 Å, none at 3.63 Å and none at 3.76 Å)", "energy_meV_per_magnetic_atom": -56}, {"order": "spins opposed in none of the Fe–Mn2 pairs at 2.82 Å, all of the Fe–Mn1 pairs at 2.93 Å, all at 2.96 Å, all at 3.05 Å, all of the Fe–Mn2 pairs at 3.36 Å, all of the Mn1–Mn2 pairs at 3.60 Å, none at 3.63 Å and 2/3 at 3.76 Å", "energy_meV_per_magnetic_atom": -39}, {"order": "spins opposed in all of the Fe–Mn2 pairs at 2.82 Å, all of the Fe–Mn1 pairs at 2.93 Å, none at 2.96 Å, none at 3.05 Å, all of the Fe–Mn2 pairs at 3.36 Å, all of the Mn1–Mn2 pairs at 3.60 Å, none at 3.63 Å and 2/3 at 3.76 Å", "energy_meV_per_magnetic_atom": -37}, {"order": "parallel spins", "energy_meV_per_magnetic_atom": 0}]}, "structure": {"cell": {"a": 5.02, "b": 5.072, "c": 5.347, "alpha": 64.99, "beta": 62.2, "gamma": 60.46}, "sites": [["Mn", "1a", 0, 0, 0], ["Mn", "1a", 0.4987, 0.4999, 0.4978], ["Fe", "1a", 0.7085, 0.7131, 0.8799], ["Ga", "1a", 0.1969, 0.2099, 0.3847], ["O", "1a", 0.1105, 0.4174, 0.685], ["O", "1a", 0.2822, 0.9218, 0.191], ["O", "1a", 0.3997, 0.7957, 0.7041], ["O", "1a", 0.592, 0.2897, 0.208], ["O", "1a", 0.807, 0.0916, 0.7152], ["O", "1a", 0.8877, 0.5823, 0.2224]], "relaxed_in": "r²SCAN+U (U = 1.7 eV on Mn and 2.5 eV on Fe)", "starting_structure": "a calculated one from the Alexandria database"}, "ground_state": {"method": "r²SCAN+U", "program": "dft", "energy_above_hull_meV_per_atom": 43}, "notes_on_the_results": {"notes": ["By their coarse meshes of k-points, the list's energies can be several meV off.", "Spins are opposed in all of the Fe–Mn2 pairs at 2.84 Å and in all of the Fe–Mn1 pairs at 2.90 Å.", "This is the lowest state found from 32 collinear starts. The list's distances and energies, per Mn or Fe atom, are from rougher runs with fewer k-points, on the structure relaxed from parallel spins. With the two compared states relaxed and with the full k-points, this state lies 59 meV per Mn or Fe atom below parallel spins. The list leaves out further states, from −33 up.", "The electrons with a U may settle in several states, and this is the lowest that a search found in this cell."]}}